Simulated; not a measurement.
{"formula": "Ti3AlC2", "space_group": "P6_3/mmc", "property": "relaxed structure and ground state", "method": {"name": "r²SCAN+rVV10", "program": "dft", "in_general": "The crystal is relaxed with density functional theory in a plane-wave PAW code, using r²SCAN+rVV10, with spin. That is r²SCAN, a meta-GGA functional, with the nonlocal rVV10 term for dispersion forces. DFT starts from a learned potential's guess (PET-MAD or PET-OMat) where that lies near the starting structure, and from the starting structure too where the guess goes far. A few collinear magnetic orders are tried wherever a moment survives, and the relaxation keeps the starting symmetry unless such an order lowers it. All this is at 0 K, for perfectly ordered crystals, without zero-point energy, spin–orbit coupling or a Hubbard U."}, "values": {"volume_Å3_per_atom": 12.6, "density_g_per_cm3": 4.28, "formation_energy_eV_per_atom": -0.9, "cohesive_energy_eV_per_atom": 6.55, "band_gap_eV": 0.0, "magnetic_order": "none"}, "structure": {"cell": {"a": 3.064, "c": 18.594}, "sites": [["Ti", "2a", 0, 0, 0], ["Ti", "4f", "1/3", "2/3", 0.1273], ["Al", "2b", 0, 0, 0.25], ["C", "4f", "1/3", "2/3", 0.5694]], "relaxed_in": "r²SCAN+rVV10", "starting_structure": "a calculated one from the Materials Project", "before_relaxation": {"space_group": "P6_3/mmc", "cell": {"a": 3.072, "c": 18.624}, "sites": [["Ti", "2a", 0, 0, 0], ["Ti", "4f", "1/3", "2/3", 0.1274], ["Al", "2b", 0, 0, 0.25], ["C", "4f", "1/3", "2/3", 0.5695]]}}, "notes_on_the_results": {"notes": ["Relaxed Ti₃AlC₂: space group P6_3/mmc, 12 atoms in the primitive cell, 12.60 Å³ per atom, 4.28 g/cm³", "Neighbours: Ti1 has 6 C at 2.19 Å and 12 Ti (6 at 2.95 and 6 at 3.06 Å) [TiC₆ octahedron]. Ti2 has 3 C at 2.07 Å, 3 Al at 2.89 Å and 9 Ti (3 at 2.95 and 6 at 3.06 Å). Al has 6 Ti at 2.89 Å and 6 Al at 3.06 Å [anticuboctahedron]. C has 6 Ti (3 at 2.07 and 3 at 2.19 Å) [CTi₆ octahedron, angles 88 to 95°].", "Formation energy: −0.900 eV per atom, from ω-Ti (space group P6/mmm, lower in r²SCAN+rVV10 than its usual form), fcc Al (space group Fm-3m) and graphite (space group P6_3/mmc).", "Magnetism: no moments. No lower state came from starting with parallel spins.", "Band gap (r²SCAN+rVV10): none, so it is a metal. Its electrons could fill whole bands, but these overlap the next by at least 1.91 eV. The density of states at the Fermi level, averaged over about 0.1 eV, is 0.28 per eV per atom."]}, "run_times": {"this_calculation": ["r²SCAN+rVV10 single point, 5 runs (12 atoms): from 12 s (288 k-points, light settings) to 26 s (288 k-points, spin-polarised, light settings) on 4 vCPUs (Intel Xeon), summing to 97 s.", "r²SCAN+rVV10 relaxation (12 atoms, 288 k-points, 5 steps): 5 s on 16 vCPUs (AMD EPYC).", "r²SCAN+rVV10 single point with band energies (12 atoms, 507 k-points, bands at 153 k-points): 6 s on 16 vCPUs (AMD EPYC).", "Together these used 9.4 vCPU-minutes."]}}